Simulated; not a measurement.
{"stack_from_the_bottom_up": "Nb(110) | Ir(111)", "subject": "The electrical resistance and the adhesion of a clean, sharp join of two conductors, as at the floor of a via in a chip's wiring.", "series": ["Sharp joins with Nb(110) (what changes is the other conductor, and with it the match of the lattices)", "Sharp joins with Ir(111) (what changes is the other conductor, and with it the match of the lattices)"], "method": {"structure": "Plane-wave PAW r²SCAN in our DFT code, at 0 K, with a smooth cutoff centred on 570 eV and no spin–orbit coupling. The slab has 55 atoms and 38 Å², with vacuum beyond it and a dipole correction. Its crystals share one plane lattice, at which each bulk was relaxed along the normal. Each lead's outer planes keep that bulk's spacing, and the upper ones move as one block. The rest was relaxed with 20 k-points in the plane and 0.2 eV of Gaussian smearing, without spin.", "search": "The learned potentials PET-MAD-XS and PET-MAD proposed forms, in 360 relaxations and short anneals. Those varied each crystal's translation and twin, and the number of each lead's atoms at its face (by whole formula units), which come from or go to its bulk. 2 of 2 independent searches ended within 0.01 J/m² of PET-MAD's lowest. r²SCAN relaxed 4 forms, and the lowest that kept both leads' crystals whole is given. The faces, their terminations and orientation, and the repeat were chosen, and not searched. The interfaces were kept sharp, so mixing and reaction weren't tried.", "resistance": "Landauer transmission at zero bias between two semi-infinite perfect crystals, from plane-wave PAW DFT in our DFT code, in r²SCAN, PBEsol, LAK (the meta-GGA of Lebeda, Aschebrock and Kümmel) and PBEsol+SOC (with spin–orbit coupling), all on one structure. The junction's potential comes from a slab of 105 atoms, with about 15 Å or more of each crystal, k-points that span 38 Å or more, a Gaussian smearing of 0.1 eV and no search for lower electronic states. Each crystal's potential comes from a bulk run of its own. The plane waves fade out smoothly around 570 eV in r²SCAN, 330 eV in PBEsol, 570 eV in LAK and 330 eV in PBEsol+SOC. The conductance per area, G, is averaged over the electrons' energies at 300 K, with the atoms at rest, and is summed over 128 inequivalent k-points in r²SCAN, on a fixed mesh of 18×14. With G₁ and G₂ the perfect crystals' ballistic conductances, the specific resistance is 1/G − (1/G₁ + 1/G₂)/2, a formula that takes the arriving electrons' directions to be randomised. 1 fΩ m² is 10⁻¹⁵ Ω m².", "adhesion": "The work of adhesion parts two materials. A bare lead is left with a perfect, pure face, for which any atoms come from or go to its bulk. Each half keeps the stack's plane lattice, and was shaken and relaxed by r²SCAN, with no search for reconstructions. The energies are single points with 42 k-points and 0.15 eV of smearing, extrapolated to none, each with a search for lower electronic states, which tries other magnetic orders in r²SCAN only. PBEsol and RPBE use r²SCAN's structures, scaled evenly to their own mean volume of the two leads."}, "checks_and_errors": {"resistance": "This method missed its lab check. On sharp joins of 27 pairs of elemental metals, the main method differed from the resistances measured in cold, mostly sputtered multilayers by a factor of 1.8 on average, with 16 too high, and several off by over threefold. A magnet counted by a quarter of the sum of its two spins' resistances. Without the 4 pairs that mix most in those samples the mean factor was 1.6. Where two pairs' measurements differ by over 75%, it ordered them rightly 83% of the time. Through a layer of h-BN it was many orders of magnitude under the one measurement, whose transferred sheet may not have been in clean contact. We found no usable measurement for a conducting liner, a residue or a compound's join. As a second code, SIESTA with TBtrans repeated 88 of our smaller junctions in PBEsol, on the same structures and by the same formula. Of those, 53 had a liner or residue, and 81 were drawn at random. It gave no result on 2 more. It hadn't finished 2 more. Our DFT code's whole resistance differed from SIESTA's by a median 1.9%, and by at most 17%.", "adhesion": "Works of adhesion missed our lab check, on 12 similar pairs, nearly all with Cu. Clean cells at 0 K differed from the measurements, most of which were made hot, by 99% of their size on average (10 too high).", "our_tests_of_these_stacks": "In 12 stacks, longer leads with refined k-points moved the resistance by under 4%, but by 9% through graphene. In eight, denser k-points moved the work by under 1%. Relaxing 4 Å more of each lead moved the work by up to 3%, and the resistance by up to 4% in six joins and by 5, 9 and 21% through three crystalline films. In 12 joins drawn at random, a search of twice the effort from another seed found a form over 0.01 J/m² lower once, by 0.02 J/m². Another orientation can change both values far more.", "limits": "A real join is often rough, mixed or contaminated. A small repeat has no widely spaced misfit dislocations, and fixes the crystals' orientation and strain."}, "layers_in_r²SCAN": {"lower Nb": {"crystal": "bcc", "surface_cells": 5, "principal_strains_in_the_plane_percent": [0.4, -0.6], "strain_along_the_normal_percent": 0.2}, "upper Ir": {"crystal": "fcc", "surface_cells": 6, "principal_strains_in_the_plane_percent": [0.6, -0.4], "strain_along_the_normal_percent": -0.1, "least_angle_between_its_closest_rows_and_those_of_the_crystal_below_deg": 19}, "atoms_added_to_the_lower_and_the_upper_lead's_perfect_face": [0, 0]}, "resistance": {"by_method": {"r²SCAN": {"specific_resistance_fOhm_m2": 0.786, "conductance_per_fOhm_m2": 0.758, "perfect_crystal's_ballistic_conductance_per_fOhm_m2": {"lower Nb": 1.86, "upper Ir": 1.89}, "percent_of_channels_reflected": {"lower Nb": 59.2, "upper Ir": 60.0}, "percent_that_must_reflect_for_want_of_a_channel_at_the_same_wavevector_of_this_cell": {"lower Nb": 8.0, "upper Ir": 10.0}, "change_in_the_resistance_on_every_other_k_point_percent": 1.0}, "PBEsol": {"specific_resistance_fOhm_m2": 0.741, "conductance_per_fOhm_m2": 0.7878, "perfect_crystal's_ballistic_conductance_per_fOhm_m2": {"lower Nb": 1.87, "upper Ir": 1.91}, "percent_of_channels_reflected": {"lower Nb": 57.9, "upper Ir": 58.8}, "percent_that_must_reflect_for_want_of_a_channel_at_the_same_wavevector_of_this_cell": {"lower Nb": 7.0, "upper Ir": 9.0}, "change_in_the_resistance_on_every_other_k_point_percent": 0.9}, "LAK": {"specific_resistance_fOhm_m2": 0.837, "conductance_per_fOhm_m2": 0.7246, "perfect_crystal's_ballistic_conductance_per_fOhm_m2": {"lower Nb": 1.83, "upper Ir": 1.86}, "percent_of_channels_reflected": {"lower Nb": 60.3, "upper Ir": 61.0}, "percent_that_must_reflect_for_want_of_a_channel_at_the_same_wavevector_of_this_cell": {"lower Nb": 8.0, "upper Ir": 9.0}, "change_in_the_resistance_on_every_other_k_point_percent": 0.9}, "PBEsol+SOC": {"specific_resistance_fOhm_m2": 0.77, "conductance_per_fOhm_m2": 0.7609, "perfect_crystal's_ballistic_conductance_per_fOhm_m2": {"lower Nb": 1.87, "upper Ir": 1.8}, "percent_of_channels_reflected": {"lower Nb": 59.3, "upper Ir": 57.8}, "percent_that_must_reflect_for_want_of_a_channel_at_the_same_wavevector_of_this_cell": {"lower Nb": 11.0, "upper Ir": 8.0}, "change_in_the_resistance_on_every_other_k_point_percent": -0.4}}, "range_across_methods_as_percent_of_their_mean": 12.3, "what_it_adds_to_a_via_of_10_by_10_nm_in_r²SCAN_ohm": 7.86, "specific_resistance_if_the_join_scattered_every_electron_at_random_from_r²SCAN's_leads_fOhm_m2": 0.533}, "adhesion": {"lower Nb | upper Ir": {"work_of_adhesion_J_m2": {"r²SCAN": 5.29, "PBEsol": 5.38, "RPBE": 4.49}, "work_functions_of_the_parted_faces_in_r²SCAN_eV": {"lower half": 4.58, "upper half": 5.56}}}, "with_copper_for_comparison": {"Nb(110) | Cu(111)": {"specific_resistance_fOhm_m2": {"r²SCAN": 0.722, "PBEsol": 0.687, "LAK": 0.766}, "work_of_adhesion_J_m2": {"r²SCAN": 3.29, "PBEsol": 3.45, "RPBE": 2.6}}, "Cu(111) | Ir(111)": {"specific_resistance_fOhm_m2": {"r²SCAN": 0.486, "PBEsol": 0.488, "LAK": 0.503, "PBEsol+SOC": 0.496}, "work_of_adhesion_J_m2": {"r²SCAN": 3.39, "PBEsol": 3.57, "RPBE": 2.62}}}, "bonds_and_charges_in_r²SCAN": {"lower Nb | upper Ir": {"spacing_of_the_two_first_layers_A": 2.31, "their_ranges_of_heights_A": [0.04, 0.14], "pairs_of_the_two_materials": {"Nb-Ir": {"shortest_A": 2.51, "within_3.43_A": {"per_nm2": 44.2, "mean_A": 2.91}}}, "atoms_at_the_interface": {"lower Nb": {"Nb": {"atoms": 5, "mean_bader_charge_e": 0.48}}, "upper Ir": {"Ir": {"atoms": 6, "mean_bader_charge_e": -0.4}}}}, "the leads' deeper relaxed planes": {"lower Nb": {"Nb": {"atoms": 10, "mean_bader_charge_e": 0.0}}, "upper Ir": {"Ir": {"atoms": 12, "mean_bader_charge_e": 0.0}}}, "net_bader_charge_e_per_nm2": {"lower Nb": 6.2, "upper Ir": -6.2}}, "structure": {"about": "The relaxed slab. Its first 10 atoms and its next 12 are perfect crystal, which the lower and the upper lead continue.", "cell_A": [[5.4579, 0.0, 0.0], [-1.4267, 7.0533, 0.0], [0.0, 0.0, 34.0]], "atoms_A": [["Nb", 0.521, 2.821, 8.841], ["Nb", 1.042, 5.643, 8.841], ["Nb", 2.989, 1.411, 8.841], ["Nb", 3.51, 4.232, 8.841], ["Nb", 0.0, 0.0, 8.841], ["Nb", 2.016, 3.527, 6.5], ["Nb", 2.536, 6.348, 6.5], ["Nb", 4.484, 2.116, 6.5], ["Nb", -0.453, 4.937, 6.5], ["Nb", 1.495, 0.705, 6.5], ["Ir", 0.454, 5.251, 24.841], ["Ir", 3.183, 5.251, 24.841], ["Ir", 3.224, 0.549, 24.841], ["Ir", 0.495, 0.549, 24.841], ["Ir", 4.568, 2.9, 24.841], ["Ir", 1.839, 2.9, 24.841], ["Ir", 1.815, 6.033, 27.059], ["Ir", -0.914, 6.033, 27.059], ["Ir", 4.585, 1.331, 27.059], ["Ir", 1.856, 1.331, 27.059], ["Ir", 0.471, 3.682, 27.059], ["Ir", 3.2, 3.682, 27.059], ["Nb", 1.574, 0.742, 15.871], ["Nb", 2.03, 3.614, 15.858], ["Nb", 2.509, 6.348, 15.867], ["Nb", 4.503, 2.014, 15.861], ["Nb", -0.552, 4.886, 15.836], ["Nb", 2.999, 1.41, 13.509], ["Nb", 3.497, 4.226, 13.507], ["Nb", 0.021, 0.001, 13.496], ["Nb", 0.526, 2.818, 13.518], ["Nb", 1.016, 5.637, 13.482], ["Nb", 4.489, 2.118, 11.188], ["Nb", -0.458, 4.941, 11.189], ["Nb", 1.497, 0.701, 11.19], ["Nb", 2.014, 3.519, 11.187], ["Nb", 2.534, 6.347, 11.173], ["Ir", 1.803, 2.846, 18.238], ["Ir", 4.557, 2.979, 18.207], ["Ir", 3.214, 5.208, 18.165], ["Ir", 0.532, 5.281, 18.097], ["Ir", 0.413, 0.53, 18.155], ["Ir", 3.219, 0.6, 18.157], ["Ir", 3.17, 3.674, 20.441], ["Ir", 0.472, 3.706, 20.427], ["Ir", -0.913, 6.027, 20.399], ["Ir", 1.824, 6.055, 20.425], ["Ir", 1.824, 1.307, 20.441], ["Ir", 4.569, 1.355, 20.427], ["Ir", -0.909, 4.466, 22.647], ["Ir", 1.82, 4.477, 22.645], ["Ir", 0.438, 6.809, 22.646], ["Ir", 3.174, 6.821, 22.644], ["Ir", 3.198, 2.113, 22.644], ["Ir", 0.475, 2.119, 22.643]]}, "run_times": ["r²SCAN relaxation of a bulk crystal, in our DFT code (1 atoms): 5 s on 16 vCPUs (AMD EPYC).", "r²SCAN relaxation of a bulk crystal, in our DFT code (1 atoms): 6 s on 8 vCPUs (AMD EPYC).", "r²SCAN relaxation of the bulk crystals on their common plane lattice, in our DFT code (1 atoms): 50 s on 16 vCPUs (AMD EPYC).", "search for the stack's forms with the learned potentials PET-MAD-XS and PET-MAD, 2 runs (55 atoms): 271 to 272 s each on 16 vCPUs (AMD EPYC, Intel Xeon).", "r²SCAN relaxation of the stack, in our DFT code, 4 runs (55 atoms): 701 to 1,570 s each on 16 vCPUs (AMD EPYC, Intel Xeon).", "r²SCAN single point, in our DFT code, 3 runs (25 to 55 atoms): 644 to 1,724 s each on 16 vCPUs (Intel Xeon).", "r²SCAN relaxation of one of the parted halves, in our DFT code, 2 runs (25 to 30 atoms): 47 to 58 s each on 16 vCPUs (AMD EPYC).", "PBEsol relaxation of a bulk crystal, in our DFT code (1 atoms): 6 s on 16 vCPUs (AMD EPYC).", "PBEsol relaxation of a bulk crystal, in our DFT code (1 atoms): 5 s on 8 vCPUs (AMD EPYC).", "PBEsol single point, in our DFT code, 3 runs (25 to 55 atoms): 131 to 761 s each on 16 vCPUs (AMD EPYC, Intel Xeon).", "RPBE relaxation of a bulk crystal, in our DFT code (1 atoms): 12 s on 16 vCPUs (Intel Xeon).", "RPBE relaxation of a bulk crystal, in our DFT code (1 atoms): 5 s on 8 vCPUs (AMD EPYC).", "RPBE single point, in our DFT code, 3 runs (25 to 55 atoms): 246 to 761 s each on 16 vCPUs (AMD EPYC, Intel Xeon).", "r²SCAN transmission in our DFT code (105 atoms): 976 s on 32 vCPUs (Intel Xeon).", "PBEsol transmission in our DFT code (105 atoms): 1,023 s on 32 vCPUs (Intel Xeon).", "LAK transmission in our DFT code (105 atoms): 589 s on 32 vCPUs (AMD EPYC).", "PBEsol+SOC transmission in our DFT code (105 atoms): 207 s on one H100."]}